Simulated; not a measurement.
{"formula": "YCuO2", "space_group": "P6_3/mmc", "property": "barrier to an ion's migration", "of": {"ion": "Cu", "charge": 1, "mechanism": "vacancy", "path": "the easiest"}, "method": {"name": "HSE06 in a supercell, on paths from nudged elastic bands in the learned potential PET-MAD", "program": "The DFT code, with UPET 0.3.1 and ASE 3.30 for the paths", "known_error": "In our tests on 21 barriers of charged defects in insulators, nearly all of them vacancies, HSE06 missed the measured one by 0.16 eV on average and was too low in 17, where r²SCAN missed by 0.13 eV."}, "notes": ["The barrier is the least energy, above the lowest form of one isolated vacancy, at which the hops that were found join into an endless path. The energy to make the vacancy, its binding to other defects, and zero-point motion are left out.", "The supercell has 72 atoms and repeats every 10.6 Å, with the crystal's lattice held. The vacancy is made by removing Cu⁺, against a uniform background charge, so no polaron goes with it. The lattice is r²SCAN's, and HSE06's own could give another barrier. The potential has no notion of charge, so its own energies may be those of another charge.", "The potential's own figures and the size corrections come from structures that the learned potential PET-MAD relaxed and DFT didn't. The potential was trained on r²SCAN, and has no notion of charge.", "Each energy has its own size correction, for the strain between the defect and its periodic copies, which the potential finds in a cell of 216 atoms.", "HSE06 samples the supercell's whole zone with one special k-point.", "The search follows a limited number of forms and hops, and can miss a lower path.", "Fixed settings of the search for hops, unless a run says otherwise: BFGS relaxes the defect's forms to 0.015 eV/Å or for 150 steps, whichever comes first. Each hop is first relaxed halfway along, in up to 5 of the roomiest ways past the atoms in between. Only hops that may bear on a barrier, and a few more, get a band, by one of those ways. Another way gets one only if its middle lies below that band's top, so a lower way can be missed. A band starts with 5 to 9 images between its ends, and has springs of 1 eV/Å² and the improved tangent. FIRE moves it to 0.3 eV/Å or for 25 steps, and then, with its top image climbing and looser limits for the others, to 0.04 eV/Å or for 80 steps. A band that passes a resting place is split there. A top image that hasn't settled is then moved on its own, by BFGS. A hop is given up if its ends relax to other places, if over 0.12 eV/Å is left on its top image, or if an atom jumps over 2.2 Å between images. In a larger cell BFGS relaxes each form and saddle to 0.01 eV/Å or for 110 steps, with a saddle kept from moving along its unstable mode, or along its band if none is found. It counts as lost there if its fastest atom's distance to one of its 4 nearest neighbours changes by over 0.3 Å. Any band still running 120 minutes into the search is stopped, and so is any relaxation at 180 minutes.", "Fixed settings of the denser bands in PET-MAD: up to 12 hops that still have no saddle, and may decide the easiest path or the barrier that was asked for, get such bands from two starts, and keep the lower. Those have 7 to 35 images between their ends, whatever number the run has set, and springs of 5 eV/Å². FIRE moves them whole for up to 250 steps, and only then do their top images climb, by BFGS. They are given up 220 minutes into the search, and in this potential the search's other two limits on time are 180 minutes longer than usual.", "Fixed settings of DFT's correction of a hop: it takes up to 10 quasi-Newton steps, which start from the potential's force constants and move no atom over 0.2 Å. They end once the next is predicted to change the energy by under 0.02 eV, or 0.06 after the last that is allowed, and that change is added. A saddle whose first forces reach 0.15 eV/Å (rms) is also tested by a step off it, if any step is left. HSE06 takes its own such steps after the semilocal functional's, from that one's geometry and force constants wherever it has settled the cell.", "The remaining notes are on the crystal's structure and ground state.", "r²SCAN binds monovalent Cu in oxides too weakly against divalent Cu and the metal, by about 0.1 eV for each Cu atom in our test against measurement. So it makes Cu₂O unstable against CuO and Cu, though the real one is stable.", "r²SCAN puts Cu's and Ag's filled d levels too high, so such a compound's gap is typically 0.8 to 1.5 eV too narrow, and can close."], "caution": "Some of these results are doubtful; see the notes after them.", "values": {"barrier_eV": 1.57, "path_crosses_the_crystal": "in the ab plane", "hops_calculated_in_DFT": [{"between": "two Cu sites", "length_Å": 3.53, "direction": "along a", "saddle_above_the_lowest_form_eV": 1.57}], "neighbours_of_the_moving_ion": {"at_the_limiting_saddle": "2 O at 2.05 to 2.19 Å, 2 more O at 2.52 to 2.95 Å and 2 Y at 3.04 to 3.11 Å", "nearest_other_atom_there": "Cu at 2.95 Å", "nearest_O_there_had_they_not_moved": "2.45 to 2.63 Å", "nearest_O_when_it_is_on_its_lattice_site": "2 at 1.81 Å"}, "size_correction_in_the_barrier_eV": 0.07, "by_the_learned_potential_alone": {"barrier_eV": 1.56, "energies_along_the_limiting_hop_without_size_correction_eV": [0.0, 0.16, 0.85, 1.49, 1.47, 1.49, 0.87, 0.15, 0.0], "limiting_hop_bows_by_Å": 0.2}}, "structure": {"cell": {"a": 3.533, "c": 11.329}, "sites": [["Y", "2a", 0, 0, 0], ["Cu", "2c", "1/3", "2/3", 0.25], ["O", "4f", "1/3", "2/3", 0.0904]], "relaxed_in": "r²SCAN", "starting_structure": "a calculated one from the Materials Project"}, "ground_state": {"method": "r²SCAN", "program": "dft", "energy_above_hull_meV_per_atom": 20, "magnetic_order": "none"}, "notes_on_the_results": {"notes": ["For comparison, r²SCAN by the DFT code puts the limiting saddle 1.54 eV above the same form of the vacancy, with the same correction for the cell's size, where HSE06 has 1.57. r²SCAN's forces were already small for the vacancy, which it left as the potential had relaxed it.", "On the vacancy as the potential had relaxed it, HSE06 found forces of 0.18 eV/Å (rms), and took 1 step, which moved atoms by up to 0.04 Å. On the saddle as r²SCAN had relaxed it, HSE06 found forces of 0.13 eV/Å (rms), and took 1 step, which moved atoms by up to 0.10 Å.", "Of 2 candidate hops, the potential has a finished band for 1. Those with no finished band include one of 6.02 Å, whose roughly relaxed middle lies at 2.90 eV.", "HSE06's barrier was sought only for the easiest path. In the semilocal functional, the easiest path takes 1.54 eV, and joining hops into one network in all three directions takes 5.97 eV, by a calculation that rests partly on structures which only the potential relaxed. The search tries no hop longer than 6.3 Å, and the 5.97 eV hop is nearly that long, so it may have missed a lower path.", "In the supercell the potential has 1.49 eV for the saddle that limits its own easiest path, and on the same structures, with no atom moved, a second potential, PET-OMat, has 1.32 eV."]}, "run_times": {"this_property": ["HSE06 single point, 5 runs: from 10 s (8 atoms, 50 k-points) to 1.8 min (71 atoms, 1 k-point, charged cell) on 16 vCPUs (Intel Xeon), summing to 5.9 min.", "r²SCAN single point, 4 runs: from 3 s (8 atoms, 50 k-points) to 42 s (71 atoms, 1 k-point, charged cell) on 4 vCPUs (Intel Xeon), summing to 92 s.", "The learned potential PET-MAD, relaxations and nudged elastic bands for a vacancy's hops, then single points of the smaller cell in PET-OMat (71 atoms, at least 1 path, minima and saddles relaxed again with 215 atoms): 7.1 min on 16 vCPUs (AMD EPYC).", "The learned potential PET-MAD, finite-difference Hessian to precondition DFT's steps, 2 runs (71 atoms): 71 to 73 s each on 4 vCPUs (AMD EPYC).", "Together these used 3.7 vCPU-hours."]}}